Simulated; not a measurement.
{"material": "amorphous SiO₂/largely crystalline HfO₂ with an oxide layer of 50% Ga and 50% Gd", "family": "dipole layers between amorphous silica and largely crystalline hafnia", "design": {"dopant": "Ga", "codopant": "Gd", "share": 50}, "added_cations_1e14_per_cm2": {"Ga": 3.63, "Gd": 3.63}, "method": "Learned potentials made this structure. NEP89 quenched the two films, and PET-MAD relaxed them, and then, with every mass set to 25 u, melted the middle of the stack at 5000 K, held it at 3200 K for 4.5 ps, cooled it to 1400 K in 9 ps and then to 100 K, and relaxed it. r²SCAN in VASP at 420 eV (PAW, Γ point, dipole correction) then relaxed it for up to 12 steps, towards 0.12 eV/Å. Atoms tagged 0 stayed where the potentials put them, and those tagged 2 moved as one body. A threshold shift is the vacuum step of a blank, which is the same stack with a layer of HfO₂, less this stack's. The learned potential is poor for open 4f shells, so it melted Y in place of Gd, and only the DFT relaxation tells the two apart. There Gd is trivalent, with its 4f electrons held in the core, so their levels are left out of the gap. Our DFT code has no PAW file of Eu, Gd or Yb with 4f in the core, so VASP calculated these cells. The undoped ones are our DFT code's.", "check_against_measurements": "This method missed its check: for six elements, differences between mean shifts were 0.32 V off, where 0.25 was allowed and predicting no change gives 0.44. That supports a large change's direction, and not its size. The other quantities are unchecked. No measured shift was compared for Ga. Measured with Gd alone, in other stacks: about −0.35 V from a cap of unknown dose, though +0.11 V without the gate's silicon overlayer (Caraveo-Frescas et al., Applied Physics Letters, 2012).", "limits": "There is no silicon channel, gate metal or fixed charge, and the layer was put at the interface by hand. The potentials have no explicit long-range electrostatics. PET-MAD's energies favour large dipoles more than r²SCAN's do, so it probably exaggerates differences between layers. The slab's free faces can set its gap. The melt's height is fixed by an assumed volume for each oxide, which the added thickness mostly repeats.", "note": "This is one small glass. Its step scatters from glass to glass by 0.6 to 1.2 V, depending on the layer, so only the mean of many is a prediction. A state's shares are of its weight inside VASP's PAW spheres, and another division would give other shares.", "zero_of_the_shifts": "The blank only adds HfO₂ to HfO₂, which should shift nothing, yet its vacuum step lies 0.26 ± 0.05 V from that of the stack with no layer, for an unknown cause. So the zero of these shifts is unsure by about that much, and those from the blank were mostly more negative than the measured ones. This layer's mean shift is negative from the blank and positive from the stack with no layer, so the calculation doesn't show which way it moves a threshold.", "threshold_shift_of_all_cells_V": {"mean": -0.247, "standard_error": 0.072, "cells": 127, "mean_from_the_stack_with_no_layer": 0.017}, "r2SCAN": {"vacuum_step_hafnia_less_silica_eV": -2.145, "slab_gap_eV": 3.731, "highest_filled_state_shares": {"O": 0.92, "Si": 0.0, "Hf": 0.03, "Gd": 0.04, "Ga": 0.0}, "lowest_empty_state_shares": {"O": 0.16, "Si": 0.0, "Hf": 0.78, "Gd": 0.0, "Ga": 0.06}, "threshold_shift_V": 0.762, "largest_force_left_eV_per_angstrom": 0.085, "dopants": {"Ga": {"effective_coordination_number": 4.09, "oxygen_bond_angstrom": 1.873, "share_of_its_oxygens_on_Si": 0.12, "share_of_its_oxygens_on_Hf": 0.94}, "Gd": {"effective_coordination_number": 5.04, "oxygen_bond_angstrom": 2.292, "share_of_its_oxygens_on_Si": 0.28, "share_of_its_oxygens_on_Hf": 0.72}}, "Si_O_Si_bridges": 43, "oxygens_on_one_Si": 10, "O_O_bonds": 0}, "structure_from_the_learned_potentials": {"cell_angstrom": [10.5, 10.5, 29.0], "elements": "O O O O O O O O Si O Si O O O Si O Si O O Si O Si O O Si Si Si O O O Si O O O Si O Si O O O Si O O O O O O O O Si Si Si Si O Si O O O O Si O O Si O Si O Si O O O Si Si Hf O O Hf Hf O O O O Hf O O O O O Hf O Hf O O O O Hf O O Hf O Hf O Hf O O O O O O Hf O O O O Hf Hf Hf O Hf O O Hf O O O Hf O Hf O O O Hf Hf O O Hf O Hf O O O Hf O Hf O Gd O O O O O Ga Gd O Gd Ga O O Gd O Ga O O O Ga", "tags": "00101010110110110010100000011110010101010110100010100010111100111010101121212222121221211112112121121212221122221211212211212212212211211112121111111111111111111111", "positions_angstrom": [[5.346, 7.885, 5.496], [6.791, 5.822, 5.897], [7.452, 10.076, 10.487], [0.037, 2.566, 6.712], [7.196, 5.782, 13.541], [3.437, 4.273, 8.131], [9.539, 6.163, 12.412], [1.665, 0.792, 5.744], [4.836, 10.256, 12.917], [7.466, 2.058, 10.121], [1.586, 2.216, 6.506], [7.16, 4.649, 9.829], [1.571, 9.926, 10.061], [2.336, 8.826, 7.243], [8.065, 0.697, 9.51], [1.695, 3.405, 9.894], [7.77, 0.373, 6.345], [4.191, 5.452, 5.873], [5.191, 3.151, 15.152], [1.474, 7.513, 7.719], [6.031, 0.563, 13.618], [8.383, 5.905, 6.166], [7.542, 0.557, 7.941], [5.347, 9.317, 7.693], [9.937, 8.491, 5.956], [5.214, 8.133, 8.808], [2.143, 9.734, 5.882], [0.511, 4.064, 12.148], [5.469, 9.077, 12.011], [3.906, 8.522, 9.678], [0.363, 0.175, 10.846], [5.153, 6.782, 7.892], [8.458, 3.424, 8.032], [3.053, 3.166, 12.118], [2.932, 2.97, 8.946], [4.179, 0.855, 11.894], [5.375, 6.476, 6.295], [7.787, 7.923, 12.005], [8.534, 5.994, 7.792], [2.253, 8.041, 11.764], [9.028, 3.075, 6.534], [3.114, 7.845, 16.197], [9.711, 4.964, 9.999], [8.937, 9.77, 6.046], [0.072, 7.26, 16.76], [9.098, 7.178, 5.42], [3.725, 9.862, 5.441], [1.899, 6.135, 6.94], [9.697, 0.624, 9.771], [8.52, 4.809, 8.902], [6.774, 8.77, 11.124], [2.922, 4.879, 6.7], [5.168, 9.394, 6.064], [10.449, 7.977, 7.411], [8.248, 6.929, 13.18], [0.84, 8.941, 5.178], [6.415, 7.881, 9.822], [0.967, 1.558, 11.642], [10.386, 9.912, 12.183], [1.567, 3.078, 11.458], [6.382, 10.398, 5.631], [2.355, 1.893, 7.893], [2.386, 8.48, 10.258], [4.136, 2.387, 9.826], [7.135, 3.414, 10.908], [8.192, 1.866, 5.837], [4.34, 2.383, 11.439], [2.261, 3.598, 5.909], [1.647, 7.36, 9.302], [8.988, 4.465, 5.682], [9.633, 4.739, 11.625], [5.25, 7.76, 19.277], [3.985, 2.428, 23.397], [6.628, 7.811, 20.094], [2.696, 4.182, 23.767], [2.759, 9.883, 15.732], [1.319, 4.18, 22.298], [0.197, 9.431, 22.001], [7.977, 5.924, 21.807], [7.971, 9.426, 21.806], [9.248, 2.061, 14.5], [3.981, 9.428, 23.398], [1.903, 2.31, 18.12], [5.45, 5.93, 22.0], [5.135, 7.679, 23.818], [4.162, 3.991, 19.487], [2.723, 9.429, 21.815], [6.471, 4.802, 15.104], [7.147, 0.805, 16.12], [3.056, 2.397, 19.776], [6.86, 0.557, 20.095], [7.941, 7.677, 23.759], [7.931, 4.049, 16.054], [9.399, 0.666, 19.846], [1.318, 7.682, 22.299], [7.37, 4.213, 20.101], [2.69, 0.679, 23.769], [0.395, 0.682, 18.413], [10.051, 9.216, 18.442], [3.987, 5.928, 23.395], [4.214, 0.816, 19.399], [6.57, 4.18, 22.292], [2.073, 9.95, 17.847], [10.382, 7.681, 23.822], [5.137, 4.179, 23.82], [2.693, 7.682, 23.771], [9.69, 2.627, 18.29], [6.137, 6.485, 15.994], [9.23, 9.428, 23.39], [2.727, 5.932, 21.814], [0.199, 2.431, 22.001], [5.446, 9.431, 22.002], [1.608, 4.13, 20.104], [9.232, 2.43, 23.391], [2.994, 9.546, 19.633], [8.612, 2.185, 16.308], [5.133, 0.68, 23.822], [5.953, 0.402, 18.015], [7.94, 0.682, 23.755], [10.38, 0.68, 23.819], [1.676, 6.12, 16.044], [3.983, 7.682, 20.295], [7.943, 4.182, 23.768], [1.5, 7.983, 20.162], [6.563, 0.681, 22.29], [7.974, 2.438, 21.807], [8.34, 9.379, 19.688], [0.202, 5.932, 22.006], [10.384, 4.178, 23.821], [1.661, 0.635, 20.184], [1.316, 0.68, 22.297], [9.231, 5.928, 23.393], [4.895, 6.414, 18.434], [4.473, 0.704, 16.492], [6.566, 7.68, 22.289], [1.986, 6.139, 18.305], [0.262, 7.265, 18.764], [9.051, 7.444, 19.889], [1.348, 6.218, 14.206], [2.725, 2.427, 21.815], [3.218, 5.709, 19.749], [5.447, 2.431, 22.002], [8.078, 2.292, 19.667], [10.009, 0.593, 16.596], [0.368, 0.9, 13.93], [8.949, 7.836, 14.316], [3.549, 5.155, 16.082], [9.924, 5.338, 18.946], [0.903, 9.392, 14.902], [3.784, 9.73, 14.023], [4.477, 6.681, 16.592], [3.007, 2.996, 16.176], [6.919, 2.196, 18.117], [9.335, 8.979, 16.206], [5.688, 1.38, 15.159], [5.731, 3.195, 11.718], [2.15, 1.323, 15.113], [0.668, 7.888, 13.15], [8.367, 3.763, 11.929], [0.577, 3.969, 18.364], [1.061, 4.229, 16.579], [7.438, 9.485, 17.922], [4.82, 9.086, 18.451], [8.42, 5.698, 19.97]]}, "structure_after_r2SCAN": {"cell_angstrom": [10.5, 10.5, 29.0], "elements": "O O O O O O O O Si O Si O O O Si O Si O O Si O Si O O Si Si Si O O O Si O O O Si O Si O O O Si O O O O O O O O Si Si Si Si O Si O O O O Si O O Si O Si O Si O O O Si Si Hf O O Hf Hf O O O O Hf O O O O O Hf O Hf O O O O Hf O O Hf O Hf O Hf O O O O O O Hf O O O O Hf Hf Hf O Hf O O Hf O O O Hf O Hf O O O Hf Hf O O Hf O Hf O O O Hf O Hf O Gd O O O O O Ga Gd O Gd Ga O O Gd O Ga O O O Ga", "tags": "00101010110110110010100000011110010101010110100010100010111100111010101121212222121221211112112121121212221122221211212211212212212211211112121111111111111111111111", "positions_angstrom": [[5.346, 7.885, 5.496], [6.791, 5.822, 5.897], [7.476, 10.032, 10.476], [0.037, 2.566, 6.712], [7.332, 5.773, 13.658], [3.437, 4.273, 8.131], [9.599, 6.189, 12.424], [1.665, 0.792, 5.744], [4.963, 10.259, 12.956], [7.471, 2.035, 10.158], [1.586, 2.216, 6.506], [7.16, 4.637, 9.825], [1.581, 9.914, 10.064], [2.336, 8.826, 7.243], [8.068, 0.678, 9.519], [1.693, 3.444, 9.877], [7.77, 0.373, 6.345], [4.191, 5.452, 5.873], [5.506, 3.078, 15.22], [1.474, 7.513, 7.719], [6.243, 0.45, 13.641], [8.383, 5.905, 6.166], [7.542, 0.557, 7.941], [5.347, 9.317, 7.693], [9.937, 8.491, 5.956], [5.214, 8.133, 8.808], [2.143, 9.734, 5.882], [0.514, 4.074, 12.14], [5.466, 9.095, 11.972], [3.905, 8.523, 9.659], [0.386, 0.163, 10.87], [5.153, 6.782, 7.892], [8.458, 3.424, 8.032], [3.04, 3.185, 12.132], [2.932, 2.97, 8.946], [4.262, 0.924, 12.046], [5.375, 6.476, 6.295], [7.769, 7.928, 12.1], [8.534, 5.994, 7.792], [2.319, 8.032, 11.76], [9.028, 3.075, 6.534], [3.47, 7.859, 16.297], [9.703, 4.992, 10.006], [8.937, 9.77, 6.046], [0.492, 7.244, 16.864], [9.098, 7.178, 5.42], [3.725, 9.862, 5.441], [1.899, 6.135, 6.94], [9.699, 0.594, 9.811], [8.52, 4.809, 8.902], [6.793, 8.74, 11.133], [2.922, 4.879, 6.7], [5.168, 9.394, 6.064], [10.449, 7.977, 7.411], [8.339, 6.952, 13.246], [0.84, 8.941, 5.178], [6.41, 7.853, 9.837], [1.007, 1.569, 11.602], [10.51, 9.906, 12.249], [1.569, 3.102, 11.433], [6.382, 10.398, 5.631], [2.355, 1.893, 7.893], [2.399, 8.473, 10.248], [4.101, 2.365, 9.868], [7.143, 3.414, 10.912], [8.192, 1.866, 5.837], [4.347, 2.416, 11.475], [2.261, 3.598, 5.909], [1.642, 7.359, 9.304], [8.988, 4.465, 5.682], [9.64, 4.761, 11.629], [5.68, 7.742, 19.406], [4.487, 2.408, 23.502], [7.062, 7.818, 20.215], [3.198, 4.161, 23.872], [3.034, 9.874, 15.833], [1.822, 4.16, 22.402], [0.7, 9.41, 22.105], [8.48, 5.903, 21.911], [8.474, 9.405, 21.911], [9.598, 2.075, 14.642], [4.484, 9.408, 23.502], [2.268, 2.282, 18.255], [5.953, 5.909, 22.104], [5.638, 7.658, 23.923], [4.562, 3.959, 19.534], [3.226, 9.408, 21.919], [6.674, 4.814, 15.248], [7.489, 0.772, 16.176], [3.47, 2.371, 19.876], [7.305, 0.541, 20.222], [8.444, 7.657, 23.863], [8.152, 3.993, 16.108], [9.831, 0.66, 19.948], [1.821, 7.661, 22.404], [7.819, 4.178, 20.22], [3.193, 0.658, 23.873], [0.789, 0.66, 18.511], [10.47, 9.201, 18.568], [4.49, 5.908, 23.5], [4.635, 0.821, 19.448], [7.073, 4.159, 22.397], [2.459, 9.919, 17.969], [10.884, 7.661, 23.927], [5.64, 4.158, 23.924], [3.196, 7.661, 23.875], [10.073, 2.646, 18.399], [6.555, 6.532, 16.154], [9.732, 9.408, 23.494], [3.23, 5.912, 21.918], [0.702, 2.41, 22.106], [5.948, 9.41, 22.107], [2.064, 4.117, 20.232], [9.734, 2.409, 23.495], [3.417, 9.524, 19.736], [8.928, 2.183, 16.432], [5.636, 0.659, 23.926], [6.339, 0.376, 18.081], [8.443, 0.661, 23.86], [10.883, 0.659, 23.924], [2.099, 6.127, 16.123], [4.419, 7.661, 20.427], [8.446, 4.161, 23.872], [1.946, 7.967, 20.266], [7.066, 0.66, 22.394], [8.476, 2.417, 21.911], [8.766, 9.374, 19.789], [0.705, 5.911, 22.111], [10.887, 4.157, 23.926], [2.114, 0.608, 20.301], [1.819, 0.66, 22.402], [9.734, 5.907, 23.497], [5.302, 6.4, 18.556], [4.835, 0.628, 16.573], [7.068, 7.66, 22.394], [2.434, 6.145, 18.402], [0.701, 7.266, 18.856], [9.463, 7.429, 19.934], [1.669, 6.198, 14.31], [3.228, 2.406, 21.92], [3.651, 5.691, 19.841], [5.95, 2.41, 22.106], [8.502, 2.261, 19.774], [10.312, 0.589, 16.766], [0.678, 0.903, 13.962], [9.11, 7.822, 14.375], [4.022, 5.186, 16.099], [10.4, 5.336, 19.07], [1.164, 9.384, 15.006], [3.946, 9.719, 14.087], [4.876, 6.742, 16.712], [3.418, 2.955, 16.28], [7.365, 2.126, 18.21], [9.638, 8.954, 16.311], [6.027, 1.303, 15.189], [5.734, 3.233, 11.718], [2.445, 1.294, 15.27], [0.827, 7.828, 13.243], [8.371, 3.788, 11.936], [1.004, 3.944, 18.464], [1.522, 4.251, 16.693], [7.846, 9.49, 18.036], [5.243, 9.068, 18.576], [8.87, 5.673, 20.06]]}, "run_times": ["melt and quench of 2 cells with the learned potential PET-MAD, 64 runs (164 atoms): 2,057 to 6,006 s each on 4 vCPUs (AMD EPYC, Intel Xeon).", "r²SCAN relaxation in VASP, 128 runs (164 atoms): 803 to 10,857 s each on 16 vCPUs (AMD EPYC, Intel Xeon).", "HSE06 single point in VASP, 4 runs (164 atoms): 1,574 to 2,315 s each on 16 vCPUs (AMD EPYC, Intel Xeon)."]}